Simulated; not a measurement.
{"formula": "SrCr2F6", "space_group": "C2/m", "property": "refractive index and optical absorption", "method": {"name": "r²SCAN+U by independent particles, moved to HSE06's gap, without excitons, local fields, phonons or spin–orbit coupling", "program": "dft", "known_error": "We have no test on magnets, and in our tests on 54 other crystals with direct gaps over 1.2 eV, it missed the refractive index measured below the gap by 3% on average."}, "notes": ["In a magnet one shift for all transitions is crude, and those within an ion's own shell, which colour many such crystals, are missing.", "The onsets share the error of HSE06's gap. In our tests on 44 magnetic insulators of 3d metals, HSE06 missed the measured gap, mostly an edge of absorption, by 0.7 eV on average, and was usually too wide.", "The remaining notes are on the crystal's structure and ground state.", "In our tests on five chlorides and bromides, the gap in r²SCAN with a U was up to 1.5 eV too narrow. We have tested no fluoride, whose gap may be several eV too narrow.", "r²SCAN+U can choose the wrong magnetic order, or give one to a crystal that really has none."], "caution": "Some of these results are doubtful; see the notes after them.", "structure": {"cell": {"a": 5.936, "b": 9.096, "c": 5.14, "beta": 94.42}, "sites": [["Sr", "2a", 0, 0, 0], ["Cr", "4h", 0, 0.3325, 0.5], ["F", "4i", 0.3561, 0, 0.2876], ["F", "8j", 0.1556, 0.1824, 0.7218]], "relaxed_in": "r²SCAN+U (U = 1 eV on Cr)", "starting_structure": "a calculated one from the Alexandria database"}, "values": {"refractive_index_at_long_wavelengths": 1.48, "electronic_permittivity": 2.19, "refractive_index_at_589_nm": 1.49, "refractive_index_at_589_nm_by_polarisation": {"at 19° from c": 1.48, "along b": 1.5, "at 15° from a": 1.5}, "birefringence_at_long_wavelengths": 0.017, "birefringence_at_589_nm": 0.021, "abbe_number": 58, "onset_of_direct_absorption_at_1_per_μm_eV": 3.93, "onset_above_band_gap_eV": 0.02, "onset_of_direct_absorption_at_10_per_μm_eV": 7.46, "direct_absorption_at_589_nm_per_μm": 0, "efficiency_of_an_ideal_solar_cell_0.5_μm_thick_by_direct_absorption_percent": 0.1}, "ground_state": {"method": "r²SCAN+U", "program": "dft", "energy_above_hull_meV_per_atom": 71, "magnetic_order": "antiferromagnetic"}, "notes_on_the_results": {"notes": ["Every transition is moved up by 1.43 eV, which makes the least direct gap 3.92 eV, as in HSE06. That is also its band gap, to within 0.02 eV.", "The transition across r²SCAN+U's least direct gap is weak: its Kane energy 2|p|²/m is 0.01 eV, as a mean over polarisations. No transition at that point up to 3.0 eV higher has a mean Kane energy of 1 eV.", "Some polarisation reaches 1 per μm at 3.92 eV, but from 4.22 to 4.40 eV none does, and only at 5.11 eV do they all. The first polarisation lies at 19° from a and the last at 20° from c, 87° apart. In between, the strongest absorption falls back to 0.27 per μm, at 4.24 eV.", "Up to 11 eV, the mean ε₂, smoothed by 0.1 eV, has peaks of 0.37 at 7.4 eV and 1.8 at 9.9 eV.", "A weaker band lies below the main absorption, and the onset at 1 per μm may be either's.", "The remaining notes are on the crystal's structure and ground state.", "The lowest calculated mixture of competing phases rests on the fitted energy of Cr, with which that metal's compounds are usually off by 0.1 eV for each of its atoms, and seldom by over 0.3. Alloys and other metal-rich compounds of Cr are left out in r²SCAN+U, and one of them might lower the mixture."]}, "run_times": {"this_property": ["HSE06 single point with band energies (18 atoms, 32 k-points, bands at 1 k-point, spin-polarised): 25 s on 16 vCPUs (Intel Xeon).", "r²SCAN+U single point with independent-particle optics (18 atoms, 144 k-points, 72-point k-mesh for the optics, 168 bands, k·p interpolation between the k-points, spin-polarised): 70 s on 16 vCPUs (AMD EPYC).", "r²SCAN+U single point with independent-particle optics (18 atoms, 144 k-points, 1 k-point for the optics, 57 empty bands, spin-polarised): 46 s on 16 vCPUs (AMD EPYC).", "Together these used 38 vCPU-minutes."]}}